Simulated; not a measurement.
{"material": "PdSn₄ on SiGe(001)", "family": "metallic compounds on silicon and germanium", "design": {"semiconductor": "SiGe", "face": "(001)", "contact": "PdSn4"}, "name": "PdSn₄ on SiGe(001)", "semiconductor": "SiGe", "semiconductor_face": "(001)", "contact": "PdSn4", "contact_structure": "relaxed from COD 1536196", "contact_space_group": "Ccce", "spin": "none, so any magnetic order is left out", "terminating_element": null, "segregated_element": null, "method": "Periodic cells of alternating semiconductor and contact, each with two interfaces and its own orientation of the contact, which takes the strain. The learned potential PET-MAD chose each cell's endings and arrangement. Our DFT code then relaxed all but the semiconductor's middle in r²SCAN (PAW, 480 eV). A barrier joins r²SCAN's Fermi level to the bulk's HSE06 band edges through the electrostatic potential in that middle, with spin–orbit coupling in the valence edge. It and the interface energy are means of the cell's two interfaces. The interface energy is against the bulk semiconductor and the strained contact, whose strain energy is the learned potential's, at the chemical potentials given, and against the pure element for any added atoms. A relaxation has settled once its forces are under 0.12 eV/Å and the next step promises under 0.03 eV, or once they are under 0.35 eV/Å and two steps have gained under 0.03 eV.", "check_against_measurements": {"summary": "This method failed its comparison with measurements on such contacts. Against published barriers of 12 compound contacts on Si and Ge, half of them sputtered nitrides and most with one reading, it was 0.30 eV off (root mean square). The difference between two contacts was 0.36 eV off, which is worse than the 0.26 eV of predicting none, and had the right sign in only 7 of 18 pairs that differ by 0.2 eV or more. Three of the nitrides, including the worst miss, had an amorphous layer at the interface, which the calculation lacks, but it fails without them too. SiGe and interface energies are unchecked. So these values are this method's, and aren't known to be a real contact's.", "properties": {}}, "notes": ["with one cell, the barrier is that of the arrangement found, and another search could give a different one", "every interface is clean and at 0 K; the search lets the outer 3 to 4 Å of each crystal mix, which for a reactive metal can take up most or all of the contact, as that may be only 11 Å thick", "the search is short and can miss the lowest arrangement, and the barriers have no image lowering or band bending", "the k-mesh is shifted to leave out the zone's centre, so states at a band's very edge aren't sampled; a negative barrier means that the Fermi level lies in the band, and its size is rough", "VASP supplied the band edges' small steps from the k-mesh to the true extrema, and the spin–orbit shift", "SiGe is an ordered crystal, which stands for the alloy with equal parts"], "electron_barrier_eV": 0.83, "hole_barrier_eV": 0.2, "hse06_band_gap_eV": 1.03, "interface_energy_J_per_m2": 0.57, "values_are": "means over the cells", "cells_without_a_result": 0, "barrier_standard_error_eV": 0.14, "barrier_standard_error_is": "from the 0.14 eV by which such a contact's cells usually scatter", "chemical_potentials_against_the_elements_eV": {"Si": 0.01, "Ge": 0.01, "Pd": -0.65, "Sn": -0.15}, "cells": [{"contact_face": "(110)", "contact_strains_percent": [-3.6, -6.5], "area_angstrom2": 76.9, "formula": "Ge50Pd12Si45Sn34", "electron_barrier_eV": 0.83, "hole_barrier_eV": 0.2, "interface_energy_J_per_m2": 0.57, "k_mesh": [4, 4, 1], "largest_force_eV_per_angstrom": 0.054, "relaxation_settled": true, "thickest_mixed_layer_angstrom": 0.0, "contact_atoms": 46, "contact_atoms_over_3.6_angstrom_from_the_semiconductors": 30, "structure_from_the_learned_potential": {"lattice_angstrom": [[3.921, 7.841, 0.0], [-7.841, 3.921, 0.0], [-3.969, 1.473, 40.866]], "species": ["Sn", "Sn", "Sn", "Sn", "Sn", "Sn", "Sn", "Pd", "Sn", "Pd", "Pd", "Sn", "Sn", "Pd", "Ge", "Ge", "Ge", "Ge", "Ge", "Si", "Si", "Si", "Si", "Si", "Ge", "Ge", "Ge", "Ge", "Ge", "Si", "Si", "Si", "Si", "Si", "Ge", "Ge", "Ge", "Ge", "Ge", "Si", "Si", "Si", "Si", "Si", "Ge", "Ge", "Ge", "Ge", "Ge", "Si", "Si", "Si", "Si", "Si", "Ge", "Ge", "Ge", "Ge", "Ge", "Si", "Si", "Si", "Si", "Si", "Ge", "Ge", "Ge", "Ge", "Ge", "Si", "Si", "Si", "Si", "Si", "Ge", "Ge", "Ge", "Ge", "Ge", "Si", "Si", "Si", "Si", "Si", "Ge", "Ge", "Ge", "Ge", "Ge", "Si", "Si", "Si", "Si", "Si", "Ge", "Ge", "Ge", "Ge", "Ge", "Si", "Si", "Si", "Si", "Si", "Ge", "Ge", "Ge", "Ge", "Ge", "Sn", "Sn", "Pd", "Sn", "Sn", "Pd", "Sn", "Sn", "Sn", "Sn", "Pd", "Pd", "Sn", "Sn", "Sn", "Sn", "Sn", "Sn", "Sn", "Sn", "Pd", "Pd", "Sn", "Sn", "Sn", "Sn", "Sn", "Sn", "Sn", "Sn", "Pd", "Pd"], "cartesian_positions_angstrom": [[-1.22, 5.413, -17.996], [-3.166, 11.236, -18.132], [1.488, 6.465, -17.562], [-4.182, 4.801, -17.091], [-4.142, 7.797, -16.572], [-2.392, 2.212, -16.194], [0.607, 2.407, -16.045], [-6.238, 3.86, -15.619], [-1.536, 9.094, -15.492], [1.504, 4.772, -15.212], [0.896, 7.679, -15.27], [-1.206, 5.452, -14.863], [3.319, 6.674, -14.685], [-3.636, 4.017, -14.506], [-5.898, 4.733, -13.281], [-1.897, 7.638, -13.274], [-5.902, 7.335, -13.179], [1.906, 8.546, -13.06], [-1.886, 3.248, -12.973], [-3.893, 7.778, -11.91], [-3.953, 3.957, -11.871], [0.042, 0.12, -11.864], [0.07, 3.835, -11.73], [-0.032, 7.894, -11.799], [-3.914, 9.813, -10.556], [0.035, 5.89, -10.453], [-3.858, 5.889, -10.422], [-0.114, 9.848, -10.408], [0.012, 1.941, -10.282], [1.999, 5.887, -9.081], [-1.92, 5.88, -9.03], [-2.023, 1.973, -9.026], [-2.039, 9.82, -9.026], [-5.823, 5.872, -8.997], [1.944, 7.838, -7.654], [-5.853, 7.858, -7.648], [-1.965, 7.847, -7.645], [-1.956, 3.924, -7.627], [-5.887, 3.919, -7.61], [-0.006, 7.84, -6.248], [-3.918, 3.919, -6.236], [-3.913, 7.843, -6.239], [-0.018, 0.006, -6.244], [0.016, 3.922, -6.252], [-3.921, 1.96, -4.852], [-3.921, 5.881, -4.852], [-3.921, 9.802, -4.852], [0.0, 1.96, -4.852], [0.0, 5.881, -4.852], [1.96, 5.881, -3.465], [-1.96, 1.96, -3.465], [-1.96, 5.881, -3.465], [-1.96, 9.802, -3.465], [-5.881, 5.881, -3.465], [1.96, 7.841, -2.079], [-1.96, 3.921, -2.079], [-1.96, 7.841, -2.079], [-5.881, 3.921, -2.079], [1.96, 3.921, -2.079], [-3.921, 7.841, -0.693], [0.0, 0.0, -0.693], [0.0, 3.921, -0.693], [0.0, 7.841, -0.693], [-3.921, 3.921, -0.693], [-3.921, 9.802, 0.693], [0.0, 1.96, 0.693], [0.0, 5.881, 0.693], [-3.921, 1.96, 0.693], [-3.921, 5.881, 0.693], [-1.96, 5.881, 2.079], [-1.96, 9.802, 2.079], [-5.881, 5.881, 2.079], [1.96, 5.881, 2.079], [-1.96, 1.96, 2.079], [-1.96, 7.841, 3.465], [-5.881, 3.921, 3.465], [1.96, 3.921, 3.465], [1.96, 7.841, 3.465], [-1.96, 3.921, 3.465], [0.0, 3.921, 4.852], [0.0, 7.841, 4.852], [-3.921, 3.921, 4.852], [-3.921, 7.841, 4.852], [0.0, 0.0, 4.852], [0.005, 5.88, 6.246], [-3.913, 1.959, 6.231], [-3.935, 5.884, 6.249], [-3.93, 9.807, 6.247], [0.013, 1.949, 6.249], [-1.953, 9.842, 7.611], [-1.966, 5.894, 7.622], [-1.956, 1.899, 7.624], [1.955, 5.863, 7.663], [-5.883, 5.891, 7.677], [-1.921, 3.884, 8.94], [-1.979, 7.893, 8.98], [-5.86, 3.923, 9.061], [1.907, 7.8, 9.076], [-5.876, 7.844, 9.106], [-3.815, 3.889, 10.379], [-0.11, 7.809, 10.47], [-0.051, 3.951, 10.441], [-3.938, 11.73, 10.432], [-3.866, 7.837, 10.467], [-3.319, 5.839, 11.719], [-0.126, 1.957, 11.767], [-3.791, 1.954, 11.841], [-0.571, 5.84, 11.895], [-3.99, 9.789, 11.89], [-5.627, 5.555, 13.077], [1.678, 6.778, 13.28], [-1.938, 1.65, 13.408], [-1.887, 10.519, 13.498], [-1.729, 4.206, 14.462], [-4.14, 9.321, 14.619], [-2.106, 7.467, 14.95], [-0.098, 1.568, 15.281], [-5.314, 7.05, 15.549], [0.629, 8.928, 15.678], [-1.769, 9.983, 16.206], [0.134, 3.98, 16.516], [-4.163, 4.413, 16.391], [1.678, 6.208, 16.394], [-1.561, 5.811, 17.504], [-7.34, 3.825, 17.578], [-1.617, 2.49, 18.031], [-3.512, 8.486, 17.732], [-0.833, 9.966, 18.806], [1.183, 4.071, 19.004], [-3.268, 4.358, 19.159], [2.691, 6.324, 19.096], [-5.723, 5.362, 19.601], [0.199, 7.342, 19.41], [-2.862, 6.809, 20.348], [-1.0, 0.905, 20.631], [-1.117, 4.127, 21.036], [-3.021, 10.081, 21.054], [-4.055, 3.646, 21.815], [1.884, 5.592, 21.721], [-6.552, 4.72, 22.12], [-0.599, 6.621, 21.913]]}, "structure_relaxed_in_r2scan": {"lattice_angstrom": [[3.921, 7.841, 0.0], [-7.841, 3.921, 0.0], [-3.957, 1.514, 40.913]], "species": ["Sn", "Sn", "Sn", "Sn", "Sn", "Sn", "Sn", "Pd", "Sn", "Pd", "Pd", "Sn", "Sn", "Pd", "Ge", "Ge", "Ge", "Ge", "Ge", "Si", "Si", "Si", "Si", "Si", "Ge", "Ge", "Ge", "Ge", "Ge", "Si", "Si", "Si", "Si", "Si", "Ge", "Ge", "Ge", "Ge", "Ge", "Si", "Si", "Si", "Si", "Si", "Ge", "Ge", "Ge", "Ge", "Ge", "Si", "Si", "Si", "Si", "Si", "Ge", "Ge", "Ge", "Ge", "Ge", "Si", "Si", "Si", "Si", "Si", "Ge", "Ge", "Ge", "Ge", "Ge", "Si", "Si", "Si", "Si", "Si", "Ge", "Ge", "Ge", "Ge", "Ge", "Si", "Si", "Si", "Si", "Si", "Ge", "Ge", "Ge", "Ge", "Ge", "Si", "Si", "Si", "Si", "Si", "Ge", "Ge", "Ge", "Ge", "Ge", "Si", "Si", "Si", "Si", "Si", "Ge", "Ge", "Ge", "Ge", "Ge", "Sn", "Sn", "Pd", "Sn", "Sn", "Pd", "Sn", "Sn", "Sn", "Sn", "Pd", "Pd", "Sn", "Sn", "Sn", "Sn", "Sn", "Sn", "Sn", "Sn", "Pd", "Pd", "Sn", "Sn", "Sn", "Sn", "Sn", "Sn", "Sn", "Sn", "Pd", "Pd"], "cartesian_positions_angstrom": [[-1.18, 5.438, -17.959], [-3.145, 11.235, -18.134], [1.512, 6.522, -17.578], [-4.147, 4.854, -16.996], [-4.105, 7.855, -16.566], [-2.439, 2.248, -16.177], [0.557, 2.368, -16.025], [-6.235, 3.857, -15.605], [-1.523, 9.078, -15.515], [1.509, 4.714, -15.203], [0.899, 7.683, -15.283], [-1.182, 5.468, -14.823], [3.299, 6.677, -14.73], [-3.623, 4.059, -14.444], [-5.908, 4.7, -13.248], [-1.911, 7.668, -13.26], [-5.894, 7.294, -13.154], [1.908, 8.505, -13.052], [-1.896, 3.213, -12.923], [-3.9, 7.775, -11.889], [-3.954, 3.928, -11.829], [0.042, 0.136, -11.812], [0.073, 3.842, -11.728], [-0.034, 7.869, -11.78], [-3.914, 9.81, -10.539], [0.026, 5.879, -10.436], [-3.865, 5.876, -10.412], [-0.113, 9.82, -10.392], [0.002, 1.954, -10.258], [1.992, 5.88, -9.071], [-1.927, 5.878, -9.02], [-2.029, 1.97, -9.007], [-2.036, 9.807, -9.012], [-5.824, 5.873, -8.985], [1.945, 7.832, -7.648], [-5.852, 7.856, -7.639], [-1.968, 7.84, -7.633], [-1.965, 3.925, -7.621], [-5.89, 3.914, -7.61], [-0.005, 7.839, -6.246], [-3.924, 3.919, -6.233], [-3.914, 7.841, -6.234], [-0.016, 0.005, -6.242], [0.011, 3.922, -6.251], [-3.921, 1.96, -4.852], [-3.921, 5.881, -4.852], [-3.921, 9.802, -4.852], [0.0, 1.96, -4.852], [0.0, 5.881, -4.852], [1.96, 5.881, -3.465], [-1.96, 1.96, -3.465], [-1.96, 5.881, -3.465], [-1.96, 9.802, -3.465], [-5.881, 5.881, -3.465], [1.96, 7.841, -2.079], [-1.96, 3.921, -2.079], [-1.96, 7.841, -2.079], [-5.881, 3.921, -2.079], [1.96, 3.921, -2.079], [-3.921, 7.841, -0.693], [0.0, 0.0, -0.693], [0.0, 3.921, -0.693], [0.0, 7.841, -0.693], [-3.921, 3.921, -0.693], [-3.921, 9.802, 0.693], [0.0, 1.96, 0.693], [0.0, 5.881, 0.693], [-3.921, 1.96, 0.693], [-3.921, 5.881, 0.693], [-1.96, 5.881, 2.079], [-1.96, 9.802, 2.079], [-5.881, 5.881, 2.079], [1.96, 5.881, 2.079], [-1.96, 1.96, 2.079], [-1.96, 7.841, 3.465], [-5.881, 3.921, 3.465], [1.96, 3.921, 3.465], [1.96, 7.841, 3.465], [-1.96, 3.921, 3.465], [0.0, 3.921, 4.852], [0.0, 7.841, 4.852], [-3.921, 3.921, 4.852], [-3.921, 7.841, 4.852], [0.0, 0.0, 4.852], [0.003, 5.88, 6.244], [-3.914, 1.958, 6.225], [-3.936, 5.881, 6.246], [-3.929, 9.809, 6.241], [0.014, 1.946, 6.243], [-1.952, 9.843, 7.6], [-1.97, 5.882, 7.614], [-1.955, 1.894, 7.605], [1.96, 5.864, 7.651], [-5.886, 5.882, 7.669], [-1.926, 3.865, 8.923], [-1.983, 7.891, 8.953], [-5.86, 3.917, 9.061], [1.924, 7.8, 9.064], [-5.879, 7.842, 9.08], [-3.813, 3.873, 10.37], [-0.107, 7.817, 10.422], [-0.05, 3.93, 10.412], [-3.927, 11.732, 10.44], [-3.872, 7.842, 10.434], [-3.284, 5.849, 11.657], [-0.103, 1.962, 11.77], [-3.82, 1.934, 11.821], [-0.586, 5.842, 11.807], [-4.021, 9.775, 11.878], [-5.563, 5.544, 13.047], [1.626, 6.769, 13.26], [-1.944, 1.641, 13.388], [-1.881, 10.519, 13.505], [-1.778, 4.166, 14.482], [-4.145, 9.329, 14.6], [-2.091, 7.45, 14.943], [-0.089, 1.581, 15.254], [-5.315, 7.045, 15.512], [0.633, 8.918, 15.701], [-1.776, 9.982, 16.216], [0.126, 4.011, 16.473], [-4.17, 4.421, 16.45], [1.692, 6.235, 16.394], [-1.53, 5.861, 17.531], [-7.313, 3.858, 17.575], [-1.616, 2.504, 18.025], [-3.533, 8.473, 17.712], [-0.821, 9.975, 18.844], [1.224, 4.085, 18.953], [-3.264, 4.388, 19.153], [2.706, 6.364, 19.115], [-5.734, 5.36, 19.632], [0.178, 7.343, 19.443], [-2.878, 6.831, 20.393], [-1.02, 0.92, 20.671], [-1.101, 4.119, 21.005], [-2.972, 10.131, 21.08], [-4.042, 3.724, 21.861], [1.854, 5.576, 21.669], [-6.561, 4.79, 22.178], [-0.61, 6.643, 21.951]]}}], "notes_on_the_results": {"notes": ["the chemical potentials given are in the middle of the range that the two crystals allow; the search could add or remove atoms at those, as if from a reservoir, and the interface energy includes what that gained; had the two crystals been their only source, with pure elements left over, the same cells would give about 0.8 J/m², or less if those elements reacted in turn"]}, "run_times": ["structure search with the learned potential PET-MAD, 3 runs (141 to 150 atoms): 446 to 517 s each on 16 vCPUs (AMD EPYC, Intel Xeon).", "r²SCAN relaxation in our DFT code (141 atoms): 406 s on 16 vCPUs (AMD EPYC).", "r²SCAN single point in our DFT code (141 atoms): 1,651 s on 16 vCPUs (Intel Xeon)."]}